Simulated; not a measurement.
{"formula": "BaPt2O4", "space_group": "I4_1/a", "property": "band gap", "method": {"name": "HSE06, without phonons or spin–orbit coupling, but for the values that name the coupling", "program": "dft", "known_error": "In our tests HSE06 closed several narrow gaps, of up to 0.3 eV, and an optical one of 0.75 eV. A zero can also be false where the real crystal has a lower symmetry."}, "notes": ["The calculation keeps the crystal's symmetry, so it could miss a gap that needs orbitals or charges to order, or atoms to pair."], "caution": "The crystal's structure or ground state is in some doubt; see the notes after the results.", "values": {"band_gap_eV": 0.0, "band_gap_with_spin_orbit_eV": 0.0}, "structure": {"origin_choice": 2, "cell": {"a": 6.309, "c": 10.385}, "sites": [["Ba", "4a", 0, 0.25, 0.125], ["Pt", "8d", 0, 0, 0.5], ["O", "16f", 0.1549, 0.0111, 0.3355]], "relaxed_in": "r²SCAN", "starting_structure": "a calculated one from the Alexandria database"}, "ground_state": {"method": "r²SCAN", "program": "dft", "energy_above_hull_meV_per_atom": 37, "band_gap_eV": 0.0, "band_gap_with_spin_orbit_eV": 0.0, "magnetic_order": "none"}, "notes_on_the_results": {"notes": ["When HSE06 is made self-consistent with spin–orbit coupling, there is still no gap.", "The remaining notes are on the crystal's structure and ground state.", "The crystal lies 37 meV per atom above another structure of this formula, one from our own calculations in space group P-1."]}, "run_times": {"this_property": ["HSE06 single point with band energies (14 atoms, 75 k-points, bands at 11 k-points): 30 s on 16 vCPUs (AMD EPYC).", "HSE06 single point (14 atoms, 75 k-points): 19 s on 16 vCPUs (AMD EPYC).", "r²SCAN+SOC single point with band energies (14 atoms, 128 k-points, with a search for the band edges over many further k-points): 24 s on 16 vCPUs (AMD EPYC).", "HSE06+SOC single point with band energies (14 atoms, 75 k-points, bands at 3 k-points): 3.4 min on 32 vCPUs (AMD EPYC).", "Together these used 2.1 vCPU-hours."]}}